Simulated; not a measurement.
{"formula": "Sr8SbAs5", "space_group": "I-4", "property": "relaxed structure and formation energy", "method": {"name": "r²SCAN+rVV10", "program": "dft"}, "notes": ["A learned potential took the relaxation's first steps, and DFT finished it. No distortion of lower symmetry was looked for, except any that an order of spins or orbitals brings, so the crystal may be unstable against one.", "The values with spin–orbit coupling rest on a further run, with no atom moved. All the others leave it out.", "The hull is built from a list of measured and predicted phases of these elements, in the same method. Most of those were relaxed by a learned potential and then loosely by DFT, which in a few left the potential's cell as it was.", "The states at the Fermi level are averaged over about 0.1 eV.", "A label such as Sr1 counts that element's sites, in the structure's order.", "The formation energy is relative to fcc Sr (ferromagnetic in r²SCAN+rVV10, unlike the real metal; the moments lower that metal by about 8 meV per Sr atom), rhombohedral Sb and grey As.", "Our list of phases has no other structure of this formula, so none was compared."], "structure": {"cell": {"a": 9.528, "c": 9.458}, "sites": [["Sr", "8g", 0.0695, 0.1845, 0.3097], ["Sr", "8g", 0.0736, 0.3298, 0.9438], ["Sb", "2a", 0, 0, 0], ["As", "2c", 0, 0.5, 0.25], ["As", "8g", 0.1274, 0.2512, 0.627]], "relaxed_in": "r²SCAN+rVV10", "before_relaxation": {"source": "a calculated one from the Alexandria database", "space_group": "I-4", "cell": {"a": 9.623, "c": 9.54}, "sites": [["Sr", "8g", 0.0676, 0.1856, 0.3103], ["Sr", "8g", 0.0727, 0.3286, 0.9424], ["Sb", "2a", 0, 0, 0], ["As", "2c", 0, 0.5, 0.25], ["As", "8g", 0.1274, 0.2516, 0.6267]]}}, "values": {"formation_energy_eV_per_atom": -1.299, "energy_above_hull_meV_per_atom": 50, "cohesive_energy_eV_per_atom": 3.7, "band_gap_eV": 0.0, "states_at_fermi_level_per_eV_per_atom": 0.83, "unenhanced_sommerfeld_coefficient_mJ_per_K2_per_mol_of_atoms": 1.96, "density_g_per_cm3": 4.63, "volume_Å3_per_atom": 30.66, "magnetic_order": "none", "formation_energy_with_spin_orbit_eV_per_atom": -1.302, "band_gap_with_spin_orbit_eV": 0.0, "states_at_fermi_level_with_spin_orbit_per_eV_per_atom": 0.72, "dimensions_of_bonding": 3, "is_polar": false, "nearest_neighbours_Å": {"Sr–As": 3.12, "Sr–Sb": 3.26}, "neighbours": {"Sr1": "5 As at 3.12 to 3.49 Å and 1 Sb at 3.48 Å", "Sr2": "5 As at 3.13 to 3.42 Å and 1 Sb at 3.26 Å", "Sb": "8 Sr (4 at 3.26 and 4 at 3.48 Å)", "As1": "8 Sr (4 at 3.13 and 4 at 3.39 Å)", "As2": "8 Sr at 3.12 to 3.49 Å"}, "shortest_distances_of_other_pairs_Å": {"Sr–Sr": 3.53}, "lowest_mixture_of_other_formulas": [{"formula": "Sr4As3", "space_group": "Pbam", "share_of_atoms": 0.833, "formation_energy_eV_per_atom": -1.366, "structure_is_from": "the Materials Project"}, {"formula": "Sr4Sb3", "space_group": "Pbam", "share_of_atoms": 0.167, "formation_energy_eV_per_atom": -1.261, "structure_is_from": "OQMD"}], "energy_above_that_mixture_meV_per_atom": 50}, "notes_on_the_results": {"notes": ["Through its 5 As, Sr1 shares faces with 2 Sr, edges with 8 Sr, and corners with 13 Sr (Sr–As–Sr 94 to 163°). Through its 5 As, Sr2 shares faces with 3 Sr, edges with 5 Sr, and corners with 16 Sr (Sr–As–Sr 90 to 163°). That count leaves out Sb.", "No moments survive from a start with parallel spins.", "Its Fermi level lies about 0.5 eV below a gap of about 1.8 eV, with 2 holes between them for every 14 atoms."], "on_the_method": {"known_error": "On compounds with a large volume per atom in our tests, it missed measured formation enthalpies by 0.06 eV per atom and volumes by 1.7% on average. Its competing phases and elements may have used any of our builds. Put on one zero, their energies agreed within 0.13 meV per atom in nine of ten, but about one magnetic run in fifty ended in another state."}}, "run_times": {"relaxation_and_ground_state": ["The learned potential PET-MAD, first guess at the structure, which DFT may not use (14 atoms): 13 s on 4 vCPUs (Intel Xeon).", "r²SCAN+rVV10 single point, 2 runs (14 atoms): 22 s (72 k-points, light settings) and 25 s (3×3×3 k-mesh, spin-polarised) on 4 vCPUs (Intel Xeon).", "r²SCAN+rVV10 single point, 2 runs (14 atoms): 14 s (6×6×6 k-mesh) and 16 s (72 k-points, spin-polarised, light settings) on 16 vCPUs (AMD EPYC).", "r²SCAN+rVV10 relaxation (14 atoms, 96 k-points, 4 steps): 15 s on 16 vCPUs (AMD EPYC).", "r²SCAN+rVV10 single point with band energies (14 atoms, 96 k-points, bands at 89 k-points): 23 s on 16 vCPUs (AMD EPYC).", "r²SCAN+rVV10 single point with density of states (14 atoms, 45 k-points, 360-point k-mesh for the density of states): 15 s on 16 vCPUs (AMD EPYC).", "r²SCAN+rVV10+SOC single point with density of states (14 atoms, 45 k-points, 360-point k-mesh for the density of states): 48 s on 16 vCPUs (AMD EPYC).", "Together these used 39 vCPU-minutes."]}}